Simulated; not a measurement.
{"formula": "BaZn2As2", "space_group": "Pnma", "property": "the gap, split-off energies, and Rashba and valley splittings of an insulator", "method": {"name": "a study of the band edges with spin–orbit coupling, starting from the crystal as relaxed in r²SCAN", "program": "dft", "settings": {"functional": "r2SCAN"}, "run_in": "r²SCAN with spin–orbit coupling", "as_run": ["The DFT code calculated the crystal again in r²SCAN with spin–orbit coupling, self-consistently and with no atom moved."], "in_general": "The DFT code finds the band edges self-consistently with spin–orbit coupling, on the ground state's structure. A Rashba or other linear coefficient is half the slope at which the spins' branches part, from where time reversal joins them. In r²SCAN, split-off energies lie typically 5% under the measurements in Carrier and Wei (arXiv:cond-mat/0403409). One giant Rashba splitting matches Sakano's photoemission (arXiv:1205.3005). The gaps are too narrow. The DFT code gives the levels and spins. Our own scripts take their differences and slopes, and take the crystal field out of a split-off energy by Hopfield's model."}, "notes": ["The DFT code calculated the crystal again in r²SCAN with spin–orbit coupling, self-consistently and with no atom moved.", "The crystal has an inversion, which with time reversal keeps every level twofold, so no band's spins are split."], "caution": "Some of these results are doubtful; see the notes after them.", "structure": {"cell": {"a": 10.032, "b": 4.246, "c": 10.874}, "sites": [["Ba", "4c", 0.247, 0.25, 0.3262], ["Zn", "4c", 0.048, 0.25, 0.6172], ["Zn", "4c", 0.099, 0.25, 0.0505], ["As", "4c", 0.3504, 0.25, 0.0399], ["As", "4c", 0.4788, 0.25, 0.6595]], "relaxed_in": "r²SCAN", "starting_structure": "a measured one from the Crystallography Open Database"}, "values": {"band_gap_with_spin–orbit_coupling_in_r²SCAN_in_eV": 0.48, "split-off_energy_of_the_valence_edge_in_r²SCAN_in_eV": null, "spin_splitting_at_the_valence_edge_in_r²SCAN_in_meV": 0, "linear_coefficient_of_the_valence_edge's_spin_splitting_in_r²SCAN_in_eV_Å": 0, "share_of_Rashba's_pattern_in_the_valence_edge's_spins_in_r²SCAN_in_%": 0, "share_of_the_valence_edge's_spins_on_one_axis_in_r²SCAN_in_%": null, "overall_share_of_the_valence_edge's_spins_on_one_axis_in_r²SCAN_in_%": null, "split-off_energy_of_the_conduction_edge_in_r²SCAN_in_eV": null, "spin_splitting_at_the_conduction_edge_in_r²SCAN_in_meV": 0, "linear_coefficient_of_the_conduction_edge's_spin_splitting_in_r²SCAN_in_eV_Å": 0, "share_of_Rashba's_pattern_in_the_conduction_edge's_spins_in_r²SCAN_in_%": 0, "share_of_the_conduction_edge's_spins_on_one_axis_in_r²SCAN_in_%": null, "overall_share_of_the_conduction_edge's_spins_on_one_axis_in_r²SCAN_in_%": null, "valley_splitting_of_the_valence_edge_in_r²SCAN_in_meV": 0}, "notes_on_the_results": {"notes": ["Band gap with the coupling: 0.48 eV, direct, at Γ, against 0.54 eV without it.", "Without the coupling, the valence edge at Γ has three levels within 392 meV. With it, the second pair of levels there lies 160 meV lower than the first, and the third 519 meV lower. The closest fit to one threefold level has a split-off energy of 290 meV. That doesn't count as a value, since levels so far apart may be unrelated, and fit by chance.", "Without the coupling, the conduction edge isn't a threefold level that lies clear of the other bands, so it gets no split-off energy."]}, "run_times": {"this_calculation": ["r²SCAN+SOC single point with band energies (20 atoms, 32 k-points, with a search for the band edges over many further k-points): 37 s on 16 vCPUs (AMD EPYC)."]}}